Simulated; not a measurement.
{"reaction": "CoCl2 + SiH4 → CoHCl + SiH3Cl", "what": "Exchange of Cl in cobalt dichloride with SiH4, giving the hydride and SiH3–Cl, in the gas", "about": "Each species is calculated as one uncharged molecule in vacuum, in its lowest form found, whatever its form in a real solid, liquid or vapour. Molecules are chosen to fill series, and some have never been made.", "series": ["Exchange of X in CoX2 with SiH4, giving the hydride and SiH3–X, in the gas", "Exchange of Cl in CoCl2 with a co-reactant, in the gas"], "method": {"program": "The DFT code, in Gaussian basis sets, with all electrons and scalar relativity (X2C).", "structures": "Shapes, conformers and spins were searched with the learned potential OrbMol-v2. The lowest few of each spin were then relaxed in PBE0-D3(BJ), which also gave the harmonic vibrations. That used x2c-TZVPPall on C and H, and the energies' basis on other atoms.", "energies": "Single points on those structures, each with a search for lower electronic states, in x2c-TZVPPall (quadruple zeta from K on) with added diffuse functions, and with no counterpoise correction. Open shells are unrestricted, and so is a singlet where that lowers it. Each species has the spin that is lowest in ωB97M-V, which is the main method. ωB97M(2) is a double hybrid. Its second-order term can fail badly for a partly filled d shell, above all in the first row.", "CCSD(T)": "On restricted Hartree–Fock orbitals, in x2c-TZVPPall, plus MP2's change on going to x2c-QZVPPall with added diffuse functions. Hf to Hg instead have cc-pwCVTZ-PP and cc-pwCVQZ-PP, with core potentials. The valence is correlated, with any shells just under it, and the rest is frozen. It isn't extrapolated to a complete basis.", "thermal_terms": "An ideal gas at 1 bar, of rigid rotors with PBE0-D3(BJ)'s unscaled harmonic vibrations. The entropy of modes under about 100 cm⁻¹ is damped by Grimme's formula. Only one conformer counts, so entropies and free energies of floppy molecules are rough. All the methods share these terms, and the spin–orbit shift.", "charges_and_bond_orders": "Intrinsic charges and spin populations come from the DFT code's own form of intrinsic atomic orbitals, and bond orders are Wiberg–Mayer indices in similar orbitals.", "spin_orbit_coupling": "Only degenerate radicals' first-order lowering is counted, from their PBE0 orbitals, or for a free atom from the DFT code's built-in PBE atom."}, "check_against_measurements": "This reaction counts as unchecked, as the check had too few cases like it. On 30 measured exchange enthalpies (nearly all the mean, per ligand, of replacing all of a centre's halides, methyls or hydrides with HF or water), ωB97M-V is off by a mean of 5 kJ/mol (11%), and passes the marks that were set beforehand.", "check_of_the_search": "Of 139 random reactions that were searched again, with 2.5 times the effort and other random starts, 0 of 263 species and 2 of 32 saddles came out over 4 kJ/mol lower. The largest fall in a barrier was 41 kJ/mol (13%). The reaction enthalpies moved by a mean of 0.1 kJ/mol (0.04%). That leaves out 1 whose repeat hadn't ended.", "products_less_reactants": {"enthalpy_at_298_K_kJ_per_mol": {"ωB97M-V": 72.2, "PBE0-D3(BJ)": 70.4, "r²SCAN-D4": 84.8, "ωB97M(2)": 79.6, "CCSD(T)": 71.1}, "agreement": "The 5 values agree on its sign. They span 14 kJ/mol, or 20% of ωB97M-V's.", "its_parts_kJ_per_mol": {"ωB97M-V electronic energy": 79.1, "spin–orbit shift": -3.1, "PBE0-D3(BJ) zero-point energy": -1.7, "heating to 298 K": -2.0}, "PBE0-D3(BJ)_entropy_at_298_K_J_per_mol_K": 18, "ωB97M-V_Gibbs_energy_at_1_bar_kJ_per_mol": {"298 K": 67, "500 K": 62, "700 K": 56}, "D3(BJ)_dispersion's_part_of_PBE0's_value_kJ_per_mol": -0.5}, "barrier": {"path": "One step, in the reactant's spin, in which one molecule of silane passes a hydrogen to the centre and takes the ligand, through a four-membered ring. No other mechanism was searched, and one may be faster. Oxidative addition followed by reductive elimination, a common path on a centre with d electrons to spare, wasn't searched.", "search": "It's the lowest found in 16 tries with the learned potential OrbMol-v2, refined in PBE0-D3(BJ). It was followed downhill to both sides in PBE0-D3(BJ) too.", "check_against_measurements": "This kind of step is unchecked, as the check had no such case. A check on 9 measured activation energies (of β-hydride elimination from alkyls of B, Al and Ga, and of the decay of SiH4, Si2H6 and GeH4) missed its marks, as only 5 gave a saddle in PBE0. With ωB97M-V added for such saddles, 9 of the same cases give one, and ωB97M-V is off by a mean of 10 kJ/mol (6.3%), and most on Si2H6, whose saddle lies under its products. Its changes between like molecules are 83% off, and too few are clear for a verdict.", "from_the_separate_reactants_to_the_saddle_without_tunnelling": {"enthalpy_at_298_K_kJ_per_mol": {"ωB97M-V": 75.0, "PBE0-D3(BJ)": 63.3, "r²SCAN-D4": 62.0, "ωB97M(2)": 77.3, "CCSD(T)": 76.4}, "agreement": "The 5 values agree on its sign. They span 15 kJ/mol, or 20% of ωB97M-V's.", "its_parts_kJ_per_mol": {"ωB97M-V electronic energy": 69.4, "spin–orbit shift": 6.2, "PBE0-D3(BJ) zero-point energy": 3.2, "heating to 298 K": -3.7}, "PBE0-D3(BJ)_entropy_at_298_K_J_per_mol_K": -112, "ωB97M-V_Gibbs_energy_at_1_bar_kJ_per_mol": {"298 K": 108, "500 K": 133, "700 K": 157}, "D3(BJ)_dispersion's_part_of_PBE0's_value_kJ_per_mol": -9.1}, "saddle_in_PBE0-D3(BJ)": {"imaginary_wavenumber_cm⁻¹": 184, "breaking": [{"bond": "Si–H", "length_Å": 1.724, "order": 0.48}, {"bond": "Co–Cl", "length_Å": 2.246, "order": 0.36}], "forming": [{"bond": "Co–H", "length_Å": 1.653, "order": 0.29}, {"bond": "Cl–Si", "length_Å": 2.373, "order": 0.49}], "moving_hydrogen's_intrinsic_charge_e": -0.32, "centre's_intrinsic_charge_e": 1.13, "atoms_Å": "Co 0.000 0.000 0.000; Cl 1.452 -0.968 1.178; Cl -2.157 0.606 -0.156; Si -1.249 1.511 -2.153; H 0.136 0.744 -1.470; H -0.513 2.787 -1.995; H -2.665 1.902 -2.398; H -0.892 0.721 -3.359"}}, "rates": {"method": "Transition-state theory for this one path, with no tunnelling or recrossing, for a free precursor molecule in 100 Pa of the co-reactant. It's capped where the step or its reverse would outrun the collisions of hard spheres 5 Å across. Oxidative addition followed by reductive elimination, a common path on a centre with d electrons to spare, wasn't searched. It's the forward rate alone, in the high-pressure limit, so a small molecule at a reactor's pressure can be far slower, and a surface far faster. The rates aren't checked against measurements, and an error of 10 kJ/mol changes one 8-fold at 300 °C. The methods share their entropies, whose error can be tenfold too, and isn't in the spread.", "200 °C": {"log10_of_the_rate_per_s": {"ωB97M-V": -4.3, "PBE0-D3(BJ)": -3.0, "r²SCAN-D4": -2.8, "ωB97M(2)": -4.5, "CCSD(T)": -4.4}, "spread_across_methods_in_powers_of_ten": 1.7, "in_ωB97M-V": {"set_by": "the saddle", "ΔH_kJ_per_mol": 74, "log10_of_the_prefactor_of_exp(−ΔH/RT)_per_s": 3.9}}, "300 °C": {"log10_of_the_rate_per_s": {"ωB97M-V": -2.8, "PBE0-D3(BJ)": -1.8, "r²SCAN-D4": -1.6, "ωB97M(2)": -3.0, "CCSD(T)": -2.9}, "spread_across_methods_in_powers_of_ten": 1.4, "in_ωB97M-V": {"set_by": "the saddle", "ΔH_kJ_per_mol": 74, "log10_of_the_prefactor_of_exp(−ΔH/RT)_per_s": 3.9}}, "400 °C": {"log10_of_the_rate_per_s": {"ωB97M-V": -1.8, "PBE0-D3(BJ)": -0.9, "r²SCAN-D4": -0.8, "ωB97M(2)": -2.0, "CCSD(T)": -1.9}, "spread_across_methods_in_powers_of_ten": 1.2, "in_ωB97M-V": {"set_by": "the saddle", "ΔH_kJ_per_mol": 74, "log10_of_the_prefactor_of_exp(−ΔH/RT)_per_s": 3.9}}}, "species": [{"species": "CoCl2", "name": "cobalt dichloride", "formula": "Cl2Co", "spin": "quartet", "⟨S²⟩_in_ωB97M-V": 3.762, "spins_tried": ["doublet", "quartet"], "starts_relaxed": {"by the learned potential": 14, "by DFT, until clearly higher": 7}, "in_PBE0-D3(BJ)": {"bonds_to_the_centre": [{"ligand": "Cl", "count": 2, "distances_Å": {"Co–Cl": 2.078}, "bond_order": 0.7, "relaxed_force_constant_N_per_m": 259, "ligand's_intrinsic_charge_e": -0.57}], "angles_degrees": {"Cl–Co–Cl": [180]}, "centre's_charge_e": {"intrinsic": 1.14, "Bader": 1.13}, "centre's_intrinsic_spin_population": 2.72, "dipole_moment_D": 0.0, "highest_filled_level_eV": -8.91, "orbital_gap_eV": 5.1, "zero_point_energy_kJ_per_mol": 6.2, "entropy_at_298_K_J_per_mol_K": 286, "strongest_harmonic_infrared_bands_[cm⁻¹,km/mol]": [[517, 136]], "atoms_Å": "Co 0.000 0.000 0.000; Cl 1.914 -0.269 0.765; Cl -1.914 0.269 -0.765"}}, {"species": "SiH4", "name": "silane", "formula": "H4Si", "smiles": "[SiH4]", "spin": "singlet"}, {"species": "CoHCl", "name": "chlorohydridocobalt", "formula": "HClCo", "spin": "quartet", "⟨S²⟩_in_ωB97M-V": 3.758, "spins_tried": ["doublet", "quartet"], "starts_relaxed": {"by the learned potential": 14, "by DFT, until clearly higher": 6}, "in_PBE0-D3(BJ)": {"bonds_to_the_centre": [{"ligand": "H", "count": 1, "distances_Å": {"Co–H": 1.561}, "bond_order": 0.67, "relaxed_force_constant_N_per_m": 207, "ligand's_intrinsic_charge_e": -0.45}, {"ligand": "Cl", "count": 1, "distances_Å": {"Co–Cl": 2.139}, "bond_order": 0.49, "relaxed_force_constant_N_per_m": 227, "ligand's_intrinsic_charge_e": -0.69}], "angles_degrees": {"Cl–Co–H": [180]}, "centre's_charge_e": {"intrinsic": 1.13, "Bader": 1.05}, "centre's_intrinsic_spin_population": 2.96, "dipole_moment_D": 1.61, "highest_filled_level_eV": -8.57, "orbital_gap_eV": 4.65, "zero_point_energy_kJ_per_mol": 17.3, "entropy_at_298_K_J_per_mol_K": 258, "strongest_harmonic_infrared_bands_[cm⁻¹,km/mol]": [[298, 270], [416, 56], [1885, 291]], "atoms_Å": "Co 0.000 0.000 0.000; H -1.216 0.497 0.843; Cl 1.667 -0.680 -1.155"}}, {"species": "SiH3Cl", "name": "chlorosilane", "formula": "H3ClSi", "spin": "singlet", "starts_relaxed": {"by the learned potential": 16, "by DFT, until clearly higher": 3}, "in_PBE0-D3(BJ)": {"bonds_to_the_centre": [{"ligand": "H", "count": 3, "distances_Å": {"Si–H": 1.48}, "bond_order": 0.94, "relaxed_force_constant_N_per_m": 290, "ligand's_intrinsic_charge_e": -0.12}, {"ligand": "Cl", "count": 1, "distances_Å": {"Si–Cl": 2.055}, "bond_order": 0.91, "relaxed_force_constant_N_per_m": 284, "ligand's_intrinsic_charge_e": -0.34}], "angles_degrees": {"Cl–Si–H": [108], "H–Si–H": [110]}, "centre's_charge_e": {"intrinsic": 0.7, "Bader": 2.76}, "dipole_moment_D": 1.29, "highest_filled_level_eV": -9.04, "orbital_gap_eV": 8.58, "zero_point_energy_kJ_per_mol": 68.4, "entropy_at_298_K_J_per_mol_K": 251, "strongest_harmonic_infrared_bands_[cm⁻¹,km/mol]": [[548, 68], [654, 44], [940, 341], [2242, 52], [2255, 182]], "atoms_Å": "Si 0.000 0.000 0.000; H 1.077 -0.801 -0.624; H 0.398 1.422 0.091; H -0.330 -0.532 1.341; Cl -1.676 -0.131 -1.182"}}], "run_times": ["search over shapes, conformers and spins, with the learned potential OrbMol-v2, 4 runs (3 to 5 atoms): 10 s each on 4 vCPUs (AMD EPYC).", "PBE0-D3(BJ) relaxations and vibrations, in the DFT code, 4 runs (3 to 5 atoms): 10 to 777 s each on 4 vCPUs (AMD EPYC).", "single points in four functionals, with PBE0's charges and bond orders, in the DFT code, 5 runs (3 to 8 atoms): 12 to 172 s each on 4 vCPUs (AMD EPYC).", "CCSD(T) in a triple-zeta basis, and MP2 in a quadruple-zeta one, in the DFT code, 4 runs (3 to 5 atoms): 5 to 91 s each on 4 vCPUs (AMD EPYC).", "search for the saddle point, with the learned potential OrbMol-v2 (8 atoms): 92 s on 4 vCPUs (AMD EPYC).", "PBE0-D3(BJ) saddle search and vibrations, in the DFT code (8 atoms): 1,081 s on 4 vCPUs (AMD EPYC).", "CCSD(T) in a triple-zeta basis, and MP2 in a quadruple-zeta one, in the DFT code (8 atoms): 501 s on 8 vCPUs (AMD EPYC)."]}